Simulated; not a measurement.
{"formula": "Ti2CrPt", "space_group": "P4/mmm", "property": "magnetic ground state among collinear orders", "method": {"name": "r²SCAN", "program": "dft", "known_error": "On metals of V to Ni other than oxides and halides in our tests, it told rightly whether a magnet has a net moment or is an antiferromagnet in 82 of 96, made strong magnets' net moments 14% too large on average, and gave moments to 13 of 22 that have no magnetic order. Its competing phases and elements may have used any of our builds. Put on one zero, their energies agreed within 0.13 meV per atom in nine of ten, but about one magnetic run in fifty ended in another state."}, "notes": ["The moments are spins alone, and a site's is that within a sphere whose radius is about 0.4 of its atom's shortest bond.", "The values with spin–orbit coupling rest on a further run, with no atom moved and the spins started along c. All the others leave it out.", "Moments that are too large can reverse the polarisation's sign, as they do in iron.", "r²SCAN puts the magnetic metals Cr, Fe and Co too low in energy beside many of their compounds, so one that has been made can seem unstable, most of all where that element is among its competing phases.", "In our tests r²SCAN made most magnetic metals' net moments too large, a few by over half. A weak moment can be several times too large, and even a large one may not be real."], "caution": "Some of these results are doubtful; see the notes after them.", "values": {"magnetic_order": "ferromagnetic", "kind_of_order_is_decided_in_this_method": true, "net_moment_μB_per_formula_unit": 0.4, "magnetisation_T": 0.08, "site_moments_μB": {"Ti": -0.35, "Cr": 1.22}, "spin_polarisation_at_fermi_level_percent": -51, "with_spin_orbit": {"sizes_of_spin_moments_μB": {"Ti": 0.35, "Cr": 1.23}, "net_spin_moment_μB_per_formula_unit": 0.41}, "without_it_on_the_same_k_points": {"sizes_of_spin_moments_μB": {"Ti": 0.35, "Cr": 1.22}, "net_spin_moment_μB_per_formula_unit": 0.4}, "list_of_orders": [{"order": "parallel spins", "energy_meV_per_magnetic_atom": 0}, {"order": "spins opposed in none of the Cr–Cr pairs at 3.10 Å, none at 4.39 Å and half at 6.11 Å", "energy_meV_per_magnetic_atom": 11.0}, {"order": "spins opposed in none of the Cr–Cr pairs at 3.10 Å, none at 4.39 Å and all at 6.11 Å", "energy_meV_per_magnetic_atom": 22}, {"order": "spins opposed in half of the Cr–Cr pairs at 3.10 Å, all at 4.39 Å and all at 6.11 Å (0.6 μB on Cr)", "energy_meV_per_magnetic_atom": 79}]}, "structure": {"cell": {"a": 3.102, "c": 6.115}, "sites": [["Ti", "2g", 0, 0, 0.2355], ["Cr", "1c", 0.5, 0.5, 0], ["Pt", "1d", 0.5, 0.5, 0.5]], "relaxed_in": "r²SCAN", "starting_structure": "a calculated one from the Alexandria database"}, "ground_state": {"method": "r²SCAN", "program": "dft", "energy_above_hull_meV_per_atom": 71}, "notes_on_the_results": {"notes": ["By their coarse meshes of k-points, the list's energies can be several meV off.", "The polarisation is averaged over about 0.1 eV, and is negative since it favours the minority spin.", "The opposed moments on Ti are too small to count in the order's name, and over 0.5 μB they would make it ferrimagnetic.", "This is the lowest state found from 14 collinear starts. The list's distances and energies, per Cr, are from rougher runs with fewer k-points, on the structure relaxed from parallel spins. With the two compared states relaxed and with the full k-points, the best other state of short period (spins opposed in none of the pairs at 3.10 Å, none at 4.39 Å and all at 6.11 Å) lies 18.0 meV per Cr higher. An order that turns over less often, as with two layers up and two down, or unevenly, as with one spin in four, lies closer to parallel spins, at +8.9 meV per Cr with the full k-points, but isn't counted as the best other state. The list leaves out further states, from +79 up."]}}